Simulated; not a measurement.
{"formula": "CaV0.75Al1.25O4", "space_group": "Pnma", "property": "random alloy", "of": {"alloy": "Ca(V1-xAlx)2O4", "x": 0.625}, "method": {"name": "r²SCAN+U (U = 1 eV on V) on a special quasirandom cell of 56 atoms, at 0 K and without the entropy of mixing; the gap is HSE06's without spin–orbit coupling, from that cell's highest filled level to its lowest empty one", "program": "The DFT code, and icet 4.0 for the arrangement", "known_error": "In our tests on seven magnetic oxides of Ti or V, HSE06's gap was 0.9 to 2.2 eV wider than the measured one."}, "notes": ["The gap is that of one small arrangement, whose outermost levels may lie on a few atoms, so it can differ in a larger cell.", "r²SCAN+U can choose the wrong magnetic order for an end member, or give one to a crystal that really has none.", "In so small a cell the nearest of the shared sites are filled in an ordered way, and not at random.", "The distances are means over each shared site's 6 nearest atoms.", "V is spread evenly over 2 kinds of site, though real atoms may prefer one.", "The formation energy is relative to fcc Ca, fcc Al, V's fitted energy and O₂'s fitted energy."], "values": {"band_gap_eV": 3.0, "mixing_energy_meV_per_atom": 12.2, "interaction_parameter_eV_per_shared_site": 0.182, "formation_energy_eV_per_atom": -3.154, "net_spin_moment_μB_per_atom": null, "mean_sizes_of_spin_moments_in_atomic_spheres_μB": {"V": 1.5}, "density_g_per_cm3": 4.23, "volume_Å3_per_atom": 9.86, "volume_above_vegards_law_percent": 0.2, "mean_nearest_neighbour_distances_Å": {"V–O": 2.03, "Al–O": 1.95}}, "structure": {"cell": {"a": 8.994, "b": 2.94, "c": 10.441}, "sites": [["Ca", "4c", 0.2435, 0.25, 0.1545], [{"V": 0.375, "Al": 0.625}, "4c", 0.0646, 0.25, 0.3889], [{"V": 0.375, "Al": 0.625}, "4c", 0.0808, 0.25, 0.8957], ["O", "4c", 0.0779, 0.25, 0.5722], ["O", "4c", 0.2935, 0.25, 0.8436], ["O", "4c", 0.3854, 0.25, 0.5219], ["O", "4c", 0.476, 0.25, 0.2826]], "relaxed_in": "r²SCAN+U", "starting_structure": "one between the relaxed CaV2O4 and CaAl2O4, both begun in the structure of CaV2O4, which is a measured one from the Crystallography Open Database"}, "ground_state": {"method": "r²SCAN+U", "program": "dft", "energy_above_hull_meV_per_atom": 32}, "notes_on_the_results": {"notes": ["Among measured and predicted phases the hull is of CaAl2O4 (P2_1/m) and CaV2O4 (P2_1/c), and lies 20 meV per atom below the end members in this structure, from which the mixing energy is taken.", "The cell's spins were started in the antiferromagnetic order that was found for CaV2O4, with its ions' orbitals filled as in the end members. No other start was tried, so a lower state may exist, and a real alloy's spins may be disordered. The mixing energy is taken from each end member's own lowest state, which for CaAl2O4 has no moments.", "The cell's net moment of 0.07 μB per atom doesn't count as a value, since it depends on how this one arrangement shares the atoms between the two directions of spin.", "The structure is the supercell's average, in CaV2O4's symmetry, and the atoms lie up to 0.11 Å from its sites. A learned potential took the relaxation's first steps, and DFT finished it."]}, "run_times": {"this_property": ["The learned potential PET-OMat, first guess at the structure, which DFT may not use (28 atoms): 9 s on 4 vCPUs (Intel Xeon).", "r²SCAN+U single point, 123 runs (spin-polarised): from 12 s (28 atoms, 32 k-points) to 2.2 min (28 atoms, 56 k-points, light settings) on 16 vCPUs (AMD EPYC), summing to 84 min.", "r²SCAN+U single point, 7 runs (28 atoms): from 11 s (56 k-points, light settings) to 5.2 min (128 k-points, spin-polarised) on 4 vCPUs, summing to 11 min.", "r²SCAN+U single point, 4 runs (spin-polarised): from 4 s (28 atoms, 40 k-points) to 5 s (56 atoms, 72 k-points) on one H100 GPU, summing to 19 s.", "r²SCAN+U search for the lowest filling of the orbitals, 4 runs (spin-polarised, light settings): from 99 s (56 atoms, 4 k-points) to 5.2 min (28 atoms, 10 k-points) on 4 vCPUs, summing to 14 min.", "r²SCAN+U relaxation, 15 runs (spin-polarised): from 25 s (28 atoms, 144 k-points, 2 steps) to 2.9 min (56 atoms, 45 k-points, 9 steps) on 16 vCPUs, summing to 23 min.", "r²SCAN+U relaxation, 2 runs (spin-polarised): 2.5 min (56 atoms, 16 k-points, 10 steps) and 3.4 min (28 atoms, 40 k-points, 9 steps) on 4 vCPUs.", "r²SCAN+U single point, 2 runs (28 atoms, 56 k-points, spin-polarised, light settings): 64 to 85 s each on 16 vCPUs (AMD EPYC).", "r²SCAN+U single point with band energies, 3 runs (56 atoms, 72 k-points, spin-polarised): from 70 s (bands at 19 k-points) to 2.2 min (bands at 69 k-points) on 16 vCPUs (AMD EPYC), summing to 5.0 min.", "The learned potential PET-MAD, first guess at the structure, which DFT may not use (56 atoms): 30 s on 4 vCPUs (AMD EPYC).", "r²SCAN single point, 4 runs: from 10 s (28 atoms, 162 k-points) to 17 s (56 atoms, 24 k-points, spin-polarised) on 16 vCPUs (AMD EPYC), summing to 59 s.", "r²SCAN relaxation, 3 runs (56 atoms): from 10 s (12 k-points, 2 steps) to 21 s (24 k-points, 7 steps) on 16 vCPUs (AMD EPYC), summing to 46 s.", "r²SCAN single point with band energies, 2 runs (28 atoms, 162 k-points): 9 s (bands at 4 k-points) and 15 s (bands at 78 k-points) on 16 vCPUs (AMD EPYC).", "The learned potential PET-OMat, relaxations of the shaken end members, with the choice of their supercell (56 atoms): 62 s on 4 vCPUs (AMD EPYC).", "icet and the learned potential PET-OMat, search for a special quasirandom structure, and its relaxation to start DFT from (56 atoms): 56 s on 4 vCPUs (AMD EPYC).", "r²SCAN+U relaxation, unconverged (56 atoms, 18 k-points, spin-polarised, 6 steps): 2.5 min on 16 vCPUs (AMD EPYC).", "r²SCAN+U relaxation (56 atoms, 18 k-points, spin-polarised, 5 steps): 84 s on 16 vCPUs (AMD EPYC).", "r²SCAN+U single point (56 atoms, 80 k-points, spin-polarised): 2.7 min on 16 vCPUs (AMD EPYC).", "r²SCAN+U single point with band energies, 2 runs (56 atoms, 80 k-points, spin-polarised): 4.1 min (bands at 44 k-points) and 4.8 min (bands at 75 k-points) on 16 vCPUs (AMD EPYC).", "HSE06 single point with band energies (56 atoms, 12 k-points, bands at 5 k-points, spin-polarised): 2.8 min on 32 vCPUs (AMD EPYC).", "Together these used 39 vCPU-hours and 19 s of an H100.", "Its runs, timed or not, include those on its pure end members."]}}